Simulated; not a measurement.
{"formula": "Bi2Po2Se", "space_group": "R-3m", "property": "band gap", "method": {"name": "HSE06, without phonons or spin–orbit coupling, but for the values that name the coupling", "program": "dft", "known_error": "In our tests on 27 semiconductors to which it gave under 1 eV, HSE06 missed the measured gap by 0.2 eV on average."}, "notes": ["The change that spin–orbit coupling makes to the gap is from HSE06 made self-consistent with it.", "In our tests on 16 gaps under 4 eV, HSE06 with the coupling was 0.2 eV narrower than measured on average, and it can be 1 eV narrower in an ionic crystal.", "The remaining notes are on the crystal's structure and ground state.", "Nearly all the compounds of Po from which the hull is built are copies of like elements' compounds, so a missing competing phase is likelier than usual."], "caution": "Some of these results are doubtful; see the notes after them.", "values": {"band_gap_eV": 0.25, "gap_type": "direct", "valence_top_at": "Γ", "conduction_bottom_at": "Γ", "least_direct_gap_eV": 0.25, "band_gap_with_spin_orbit_eV": 0.0}, "structure": {"cell": {"a": 4.368, "c": 31.003}, "sites": [["Bi", "6c", 0, 0, 0.3917], ["Po", "6c", 0, 0, 0.2156], ["Se", "3a", 0, 0, 0]], "relaxed_in": "r²SCAN+rVV10", "starting_structure": "a guess, made by putting other elements into another crystal's structure, with its cell estimated from like compounds, by learned potentials and a fit to DFT's volumes"}, "ground_state": {"method": "r²SCAN+rVV10", "program": "dft", "energy_above_hull_meV_per_atom": 0, "band_gap_eV": 0.14, "band_gap_with_spin_orbit_eV": 0.0, "magnetic_order": "none"}, "notes_on_the_results": {"notes": ["With the coupling, any gap is under 0.05 eV.", "The remaining notes are on the crystal's structure and ground state.", "Spin–orbit coupling takes the ground state's density of states at the Fermi level from 0.00 to 0.03 per eV per atom."]}, "run_times": {"this_property": ["HSE06 single point with band energies, 4 runs (5 atoms, 100 k-points): from 29 s to 51 s (both of those: bands at 3 k-points) on 16 vCPUs (AMD EPYC), summing to 2.4 min.", "HSE06+SOC single point with band energies (5 atoms, 100 k-points, bands at 2 k-points): 4.6 min on 16 vCPUs (AMD EPYC).", "Together these used 1.9 vCPU-hours."]}}